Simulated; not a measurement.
{"formula": "In3NpCl7", "space_group": "Cm", "property": "Bader charges", "method": {"name": "r²SCAN+U (U = 1 eV on Np), with Bader's analysis of the density", "program": "our DFT code", "known_error": "In our tests on over 100 crystals, our DFT code's and VASP's mean charges of an element differed by 0.01 e in the median, and by about 0.3 e at most, in perchlorates, where our DFT code's match a calculation with all the electrons."}, "notes": ["A Bader charge is not an oxidation state: in a salt it's usually smaller, and in an alloy it also counts how the atoms share the space.", "Our own script averages the atoms' charges, and gives any maximum of the density on a bond between two like atoms of a non-metal or metalloid to those atoms.", "The values leave out spin–orbit coupling.", "The remaining notes are on the crystal's structure and ground state.", "The ground state's moments on neptunium are the spins alone, without the orbital moments that spin–orbit coupling brings. The real moments on neptunium, and their order, may be quite different, or they may vanish.", "r²SCAN+U can choose the wrong magnetic order, or give one to a crystal that really has none."], "caution": "The crystal's structure or ground state is in some doubt; see the notes after the results.", "structure": {"cell": {"a": 10.112, "b": 9.648, "c": 7.782, "beta": 114.85}, "sites": [["In", "2a", 0, 0, 0], ["In", "4b", 0.0034, 0.2434, 0.5595], ["Np", "2a", 0.5702, 0, 0.1057], ["Cl", "2a", 0.4135, 0, 0.3097], ["Cl", "2a", 0.6565, 0, 0.8203], ["Cl", "2a", 0.8856, 0, 0.2665], ["Cl", "4b", 0.1676, 0.2658, 0.3135], ["Cl", "4b", 0.38, 0.1818, 0.8858]], "relaxed_in": "r²SCAN+U (U = 1 eV on Np)", "starting_structure": "a calculated one from the Alexandria database"}, "values": {"mean_charges_e": {"In": 0.82, "Np": 2.36, "Cl": -0.69}, "mean_basin_volumes_Å3": {"In": 32.5, "Np": 18.6, "Cl": 31.3}}, "ground_state": {"method": "r²SCAN+U", "program": "our DFT code", "energy_above_hull_meV_per_atom": 110, "magnetic_order": "ferromagnetic", "kind_of_order_is_decided_in_this_method": false}, "notes_on_the_results": {"notes": ["The basins leave out 3% of the cell, where the density is under 0.001 electrons per bohr³.", "The remaining notes are on the crystal's structure and ground state.", "The crystal's relaxation moved far from the starting structure.", "The magnetic order is undecided, since the lowest states are too close to rank with confidence.", "The gap depends on the order: in r²SCAN+U and on the same k-points, another state, with opposed spins and no net moment, has a gap that is 0.11 eV wider."]}, "run_times": {"this_property": ["Our DFT code, r²SCAN+U single point with Bader charges (11 atoms, 128 k-points, spin-polarised): 2.0 min on 16 vCPUs (Intel Xeon)."]}}